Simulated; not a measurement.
{"formula": "K2S", "space_group": "Fm-3m", "property": "the gap in a hybrid that is tuned to an exact condition in this crystal", "method": {"name": "an optimally tuned hybrid, starting from the crystal as relaxed in r²SCAN+rVV10", "program": "Our DFT code; Quantum ESPRESSO 7.5 and the patched development version 8.0dev_s227 for the tuning; Wannier90 4.0.3", "run_in": "an optimally tuned hybrid", "in_general": "It is a PBE-based variant of Wing et al.'s hybrid (arXiv:2012.03278). Exact exchange has a share 1/ε∞ at long range. At short range it is tuned until removing an electron from a valence Wannier function costs its level's depth. Elements beyond Ni bring spin–orbit coupling. On 16 simple solids' measured cells, ours missed measured gaps by 0.13 eV on average, 0.4 at worst, allowing for omitted zero-point motion. Quantum ESPRESSO gives the energies, Wannier90 the function, pydefect the images' term and our DFT code the bands. Our own scripts find the share and the function's level and spread, and take spin–orbit coupling and off-mesh edges from a simpler hybrid.", "caveats": ["With r²SCAN's permittivity in place of a hybrid's, this version's gaps lay 0.1 eV under the published method's on average in 16 solids, and 0.3 eV under at most."]}, "notes": ["The crystal as relaxed in r²SCAN+rVV10 was calculated, with no atom moved, in a hybrid based on PBE whose share of exact exchange changes smoothly with the distance between electrons, from one value to another, and is half-way at 1.3 Å. That distance, set by a range parameter of 0.2 per bohr, is held fixed. Quantum ESPRESSO and Wannier90 tuned the share, and our DFT code gave the bands.", "The share at short range was tuned on a Wannier function of the topmost isolated valence bands (3 per formula unit), the one whose mean level was highest in a first trial. Its centre is at S, and its spread is 2.27 Å²."], "values": {"band_gap_by_the_optimally_tuned_hybrid_in_eV": 4.88, "excess_of_the_least_direct_gap_over_the_band_gap_by_the_optimally_tuned_hybrid_in_eV": 0.2, "tuned_share_of_exact_exchange_at_short_range_in_%": 41.8, "spread_of_the_Wannier_function_that_it's_tuned_on_in_Å²": 2.27}, "structure": {"cell": {"a": 7.358}, "sites": [["K", "8c", 0.25, 0.25, 0.25], ["S", "4a", 0, 0, 0]], "relaxed_in": "r²SCAN+rVV10", "starting_structure": "a measured one from the Crystallography Open Database"}, "notes_on_the_results": {"notes": ["At long range the share is 34.3%, the inverse of the electronic permittivity, which by perturbation theory in r²SCAN is 2.92.", "In exact theory, taking an electron out of the highest filled level costs just that level's depth. A solid's bands are too spread out to show whether a hybrid obeys this, so it is asked of the function. In a cell of 24 atoms, with 0.77 eV added for the hole's periodic images, taking the electron out cost 0.15 eV more than the depth at a share of 34%, and 0.02 eV more than the depth at a share of 41%. A straight line through those gives the tuned share, 41.8%. An error of a tenth in the images' term would move that by 3.9 points.", "Band gap in the tuned hybrid, without spin–orbit coupling: 4.88 eV, indirect, from X to Γ. The least direct gap is 5.08 eV, at Γ."]}, "run_times": {"this_calculation": ["Our DFT code, r²SCAN DFPT permittivity and Born charges with their ground state (3 atoms, 5×5×5 k-mesh, 6×6×6 k-mesh for the field's response in a reduced basis): 17 s on 4 vCPUs (AMD EPYC).", "pydefect, image-charge correction: 2 s on 4 vCPUs (Intel Xeon).", "Our DFT code, PBE-based global hybrid single point with band energies (3 atoms, 5×5×5 k-mesh, bands at 3 k-points): 18 s on 16 vCPUs (Intel Xeon).", "Our DFT code, range-separated hybrid single point (3 atoms, 5×5×5 k-mesh): 3 s on 16 vCPUs (AMD EPYC)."]}}